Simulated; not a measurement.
{"formula": "Ca2MgZn9", "space_group": "R-3m", "property": "optical response and colour of a metal", "method": {"name": "r²SCAN", "program": "dft", "known_error": "In our tests on 21 metals, its reflectance near 633 nm missed the measured one by 4 percentage points in the median, but by 19 to 28 in copper, TiN and AuAl₂, and in an earlier test by 38 in VN."}, "notes": ["The spectrum is that of independent particles, without local fields or spin–orbit coupling. The free electrons' damping isn't calculated, but taken as 0.1 eV. The transitions between bands are smeared by 0.1 eV, and their lifetimes, which would smooth peaks and dips, are left out.", "A reflectance is a flat surface's at normal incidence, and the colour is that of its mirror reflection in daylight. They and ε are means over polarisations. The film is free-standing and has that mean ε, and the sunlight is AM1.5G. The sphere is far smaller than the wavelength, and a value for a range is a mean over photon energy.", "The lowest plasmon is taken as the first energy at which ε₁ rises through zero with an ε₂ under 2, or under 5 if that zero is sharp. The strongest peak of energy loss can lie far higher. Over 8 eV ε₁ often grazes zero, so the plasmon can be many eV wide, and another zero could have counted. Its energy hasn't been tested against measurement."], "structure": {"cell": {"a": 5.357, "c": 25.67}, "sites": [["Ca", "6c", 0, 0, 0.1418], ["Mg", "3a", 0, 0, 0], ["Zn", "3b", 0, 0, 0.5], ["Zn", "6c", 0, 0, 0.3342], ["Zn", "18h", 0.165, 0.835, 0.2519]], "relaxed_in": "r²SCAN", "starting_structure": "a calculated one from the Alexandria database"}, "values": {"unscreened_plasma_energy_of_free_electrons_eV": 5.93, "least_unscreened_plasma_energy_over_polarisations_eV": 5.76, "polarisation_of_plasmon_and_onset": "none, as they are those of the mean ε", "lowest_plasmon_eV": 11.84, "interband_onset_eV": null, "reflectance_percent": {"450 nm": 70, "550 nm": 74, "633 nm": 72, "650 nm": 72}, "permittivity_at_633_nm": {"ε1": -16, "ε2": 19}, "interband_ε2": {"0.5 eV": 108, "0.75 eV": 81, "1 eV": 60, "1.25 eV": 30, "1.5 eV": 19, "2 eV": 18, "3 eV": 8.7, "5 eV": 3.2}, "plasmonic_quality_−ε1/ε2_at_633_nm": 0.85, "colour_CIELAB": {"L*": 89, "a*": -2, "b*": 3, "C*": 3}, "sunlight_absorbed_by_an_opaque_piece_percent": 23, "daylight_through_a_10_nm_film_percent": 22, "width_of_hyperbolic_range_eV": 0.0, "absorption_of_a_small_sphere_in_water_um2_per_um3": {"400 to 700 nm": 15, "700 to 1350 nm": 2.6}, "mean_interband_ε2_from_800_to_2500_nm": 56}, "ground_state": {"method": "r²SCAN", "program": "dft", "energy_above_hull_meV_per_atom": 104, "magnetic_order": "none"}, "notes_on_the_results": {"notes": ["The free electrons' plasma energy is 5.93 eV (5.8 across c and 6.3 along c). With the transitions between bands, the lowest plasmon lies at 11.84 eV, where the mean ε₁ rises through zero and ε₂, with the free electrons' part, is 0.52.", "The mean ε₂ of the transitions between bands is already over 1 at 0.3 eV, the lowest energy that is looked at, so no onset is given. A clear window, in which it stays under 1 just above the plasmon, is looked for only where the plasmon lies under 5 eV.", "At 633 nm, depending on the polarisation, it reflects 74% across c and 67% along c, a contrast of 8 points by the unrounded values.", "The absorption of a small sphere of it in water has no strong, clear peak between 0.5 and 5 eV, but rises to 145 μm² per μm³ by 5 eV. The sphere's plasmon needs ε₁ near −3.5 and a small ε₂."]}, "run_times": {"this_property": ["r²SCAN single point with independent-particle optics (12 atoms, 256 k-points, 146 bands, k·p interpolation between the k-points): 3.0 min on 4 vCPUs (Intel Xeon)."]}}